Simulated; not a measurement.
{"formula": "V2Te3", "space_group": "C2/m", "property": "magnetocrystalline anisotropy and orbital moments", "method": {"name": "r²SCAN with spin–orbit coupling, in the projected form, by second variation, without the spins' canting", "program": "dft", "known_error": "Our tests hardly cover such a crystal, and so don't give its error. r²SCAN has no unique form for spins that can tilt. On 60 random magnets with small cells, in the DFT code but with older PAW data and coarser k-meshes, the spin–orbit part in its multicollinear form, which we trust less, differed from the projected form's by a median of 21%, and had the other sign for 6."}, "notes": ["In the calculated order, spins are opposed in all of the V1–V1 pairs at 2.69 Å and in all of the V2–V2 pairs at 2.88 Å. An element's sites are numbered as they come in the structure. The real crystal's pattern can be another.", "None of the insulators with first-row d³ or high-spin d⁵ ions that we set against measurement had a measured anisotropy over 0.3 meV per magnetic atom. Where the calculated one was larger, PBE and r²SCAN have differed by as much as a factor of two or three.", "The anisotropy is for 0 K, and includes the dipolar energy. We haven't tested the orbital moments against measurements.", "The remaining notes are on the crystal's structure and ground state.", "Without a U, the gap in r²SCAN+rVV10 of a compound with moments on an open d shell can be several times too narrow.", "r²SCAN+rVV10 can choose the wrong magnetic order, or give one to a crystal that really has none."], "caution": "Some of these results are doubtful; see the notes after them.", "structure": {"cell": {"a": 14.426, "b": 3.519, "c": 12.244, "beta": 123.84}, "sites": [["V", "4i", 0.0769, 0, 0.1306], ["V", "4i", 0.2657, 0, 0.602], ["Te", "4i", 0.0756, 0, 0.3548], ["Te", "4i", 0.3029, 0, 0.2911], ["Te", "4i", 0.3973, 0, 0.0261]], "relaxed_in": "r²SCAN+rVV10", "starting_structure": "a calculated one from the Open Quantum Materials Database"}, "values": {"anisotropy_constant_MJ_per_m3": 0.99, "anisotropy_energy_meV_per_magnetic_atom": 0.4, "easy_axis": "b", "hard_axis": "[1 0 −0.38]", "direction_is_clear_of_the_known_error": null, "orbital_moments_μB": {"spins along b": {"V1": 0.031, "V2": 0.005, "Te1": 0.006, "Te2": 0.017}, "spins along [0.63 0 1]": {"V1": -0.001, "V2": -0.016, "Te1": 0.018, "Te2": 0.025}}}, "ground_state": {"method": "r²SCAN+rVV10", "program": "dft", "energy_above_hull_meV_per_atom": 145, "magnetic_order": "antiferromagnetic"}, "notes_on_the_results": {"notes": ["These values may be far off, even in sign, since it is an insulator whose V has 1 of one spin's d orbitals, and none of the other's, over 80% full.", "Spin–orbit coupling is added to the collinear state by second variation. In r²SCAN the spin moments within atomic spheres are V1 ±1.66, V2 ±1.65, Te1 ±0.10, Te2 ±0.14 μB. Without spin–orbit coupling, and on a rough k-mesh, the gap is about 0.3 eV.", "The easiest direction comes out as b. Spins along [0.63 0 1] cost 0.397 meV per magnetic atom more, and along [1 0 −0.38], the hardest, 1.178. The barrier between the first two is K = 0.99 MJ/m³, to within about 0.02 from the k-points and their smearing.", "In meV per magnetic atom, the energy along [0.63 0 1] less that along b is made of +0.382 from spin–orbit coupling in second variation and +0.015 from the dipolar fields between the atoms (without a sample's shape). Half the change in each element's spin–orbit energy is V −0.108, Te +0.494. That splits what two elements cause together equally between them, and would add up to the first part if second order were exact.", "Orbital moments are means over a site's atoms, projected on orthogonalised (Löwdin) atomic orbitals, in second variation, and positive where parallel to the atom's spin.", "The dipolar part is summed over the spin density of the run without spin–orbit coupling. It leaves out each atom's field on itself, taking an atom to be all the points that lie nearest to it.", "In its projected form, r²SCAN sees the spin density only along the direction that is being tested, so a tilt of the spins away from that direction has no exchange field. Symmetry lets the spins cant when they lie along some of these directions. The projected form leaves out the energy of that canting, which can exceed the whole anisotropy, and reverse its sign. Second variation in the multicollinear form, which includes canting but can also give an ion a false anisotropy, above all one of spin ½, would make the whole energy along [0.63 0 1] less that along b +0.355 meV per magnetic atom, in place of +0.397.", "The finest k-mesh has 2,187 points, with a smearing of 0.05 eV. The directions are compared by their free energies at that smearing. The PAW data and the cutoff, of 429 eV, are the defaults of the DFT code.", "The remaining notes are on the crystal's structure and ground state.", "Another structure of this formula, one built by analogy in space group P-1, lies 140 meV per atom below the crystal."]}, "run_times": {"this_property": ["r²SCAN single point (10 atoms, 81 k-points, spin-polarised): 22 s on 4 vCPUs (Intel Xeon).", "NumPy and SciPy, dipolar sum over the spin density: 5 s on 4 vCPUs (Intel Xeon).", "r²SCAN single point with force-theorem magnetic anisotropy, continued from the converged state, 3 runs (10 atoms, 81 k-points, spin-polarised): from 3.3 min (648-point k-mesh for the non-self-consistent bands) to 7.9 min (2,187-point k-mesh for the non-self-consistent bands) on 4 vCPUs (Intel Xeon), summing to 15 min.", "Together these used 62 vCPU-minutes."]}}